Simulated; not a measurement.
{"material": "amorphous SiO₂/largely crystalline HfO₂ with an oxide layer of 50% La and 50% Th", "family": "dipole layers between amorphous silica and largely crystalline hafnia", "design": {"dopant": "Th", "codopant": "La", "share": 50}, "added_cations_1e14_per_cm2": {"La": 3.63, "Th": 3.63}, "method": "Learned potentials made this structure. NEP89 quenched the two films, and PET-MAD relaxed them, and then, with every mass set to 25 u, melted the middle of the stack at 5000 K, held it at 3200 K for 4.5 ps, cooled it to 1400 K in 9 ps and then to 100 K, and relaxed it. r²SCAN at 500 eV (PAW, Γ point, dipole correction) then relaxed it for up to 12 steps, towards 0.12 eV/Å. Atoms tagged 0 stayed where the potentials put them, and those tagged 2 moved as one body. The undoped stacks' and crystalline oxides' values were calculated beforehand in the DFT code, with the same PAW files. A threshold shift is the vacuum step of a blank, which is the same stack with a layer of HfO₂, less this stack's.", "check_against_measurements": "This method missed its check: for six elements, differences between mean shifts were 0.32 V off, where 0.25 was allowed and predicting no change gives 0.44. That supports a large change's direction, and not its size. The other quantities are unchecked. No measured shift was compared for Th.", "limits": "There is no silicon channel, gate metal or fixed charge, and the layer was put at the interface by hand. The potentials have no explicit long-range electrostatics. PET-MAD's energies favour large dipoles more than r²SCAN's do, so it probably exaggerates differences between layers. The slab's free faces can set its gap. The melt's height is fixed by an assumed volume for each oxide, which the added thickness mostly repeats.", "note": "This is one small glass. Its step scatters from glass to glass by 0.6 to 1.2 V, depending on the layer, so only the mean of many is a prediction. A state's shares are as the DFT code divides it among the atoms, and another division would give other shares.", "zero_of_the_shifts": "The blank only adds HfO₂ to HfO₂, which should shift nothing, yet its vacuum step lies 0.26 ± 0.05 V from that of the stack with no layer, for an unknown cause. So the zero of these shifts is unsure by about that much, and those from the blank were mostly more negative than the measured ones.", "threshold_shift_of_all_cells_V": {"mean": -0.472, "standard_error": 0.069, "cells": 128, "mean_from_the_stack_with_no_layer": -0.207}, "r2SCAN": {"vacuum_step_hafnia_less_silica_eV": -2.317, "slab_gap_eV": 3.47, "highest_filled_state_shares": {"Si": 0.01, "O": 0.93, "Hf": 0.01, "La": 0.0, "Th": 0.05}, "lowest_empty_state_shares": {"Si": 0.0, "O": 0.39, "Hf": 0.6, "La": 0.0, "Th": 0.0}, "threshold_shift_V": 0.701, "largest_force_left_eV_per_angstrom": 0.172, "dopants": {"La": {"effective_coordination_number": 5.84, "oxygen_bond_angstrom": 2.458, "share_of_its_oxygens_on_Si": 0.68, "share_of_its_oxygens_on_Hf": 0.42}, "Th": {"effective_coordination_number": 4.83, "oxygen_bond_angstrom": 2.266, "share_of_its_oxygens_on_Si": 0.5, "share_of_its_oxygens_on_Hf": 0.31}}, "Si_O_Si_bridges": 37, "oxygens_on_one_Si": 22, "O_O_bonds": 0}, "structure_from_the_learned_potentials": {"cell_angstrom": [10.5, 10.5, 30.0], "elements": "Si O Si O O O O O O Si O O O O Si Si O Si O Si O O O O Si O Si Si O O Si O O Si Si Si O O O Si O Si O O O Si Si Si Si O O O O O O O O O O O Si Si O O Si O O Si O O O O Hf O O O O O O O O O O O Hf Hf Hf O Hf O O O O O Hf Hf O O Hf O Hf O O O Hf O O O O Hf Hf O O Hf O O O O Hf Hf O O Hf Hf O O Hf O O Hf O O O Hf Hf O O O Hf O Hf O Hf O La Th O Th O O La O La O Th O La O O O O O O Th O O", "tags": "1110101011001010111000011000011000001001101011011110011011100010000111001111212221121112122211122121222212112221222121112112111221111221122122221111111111111111111111", "positions_angstrom": [[5.397, 6.894, 17.231], [10.188, 1.017, 10.34], [2.447, 7.533, 13.279], [9.895, 1.526, 6.355], [7.879, 2.4, 14.399], [2.95, 8.216, 5.633], [4.547, 8.29, 17.36], [3.954, 6.67, 9.058], [2.423, 2.148, 15.792], [3.857, 2.181, 16.631], [7.539, 0.433, 5.586], [5.524, 9.154, 5.558], [7.432, 8.072, 13.99], [8.316, 4.594, 7.998], [4.554, 9.178, 11.632], [4.426, 3.384, 8.881], [6.436, 2.058, 11.804], [6.986, 5.275, 8.771], [1.982, 2.042, 10.729], [0.412, 2.685, 6.898], [1.203, 8.597, 7.544], [1.874, 0.763, 8.522], [1.94, 2.366, 6.482], [6.398, 6.821, 8.424], [8.542, 5.039, 11.484], [10.326, 4.081, 6.333], [7.068, 9.426, 6.028], [8.041, 10.284, 8.628], [0.317, 2.795, 8.527], [5.26, 8.481, 10.274], [2.634, 1.126, 11.905], [9.375, 7.399, 7.578], [2.1, 6.208, 7.127], [9.219, 7.242, 5.961], [4.06, 9.236, 6.287], [2.875, 1.327, 7.332], [1.956, 8.586, 14.433], [3.12, 4.274, 8.552], [8.546, 5.795, 5.636], [10.113, 6.443, 17.463], [5.881, 9.609, 12.395], [1.636, 7.568, 6.354], [7.886, 5.588, 12.848], [5.764, 4.244, 8.527], [3.781, 2.092, 12.621], [5.099, 2.872, 11.926], [8.265, 1.59, 6.463], [5.072, 7.778, 8.81], [0.594, 6.854, 10.742], [4.51, 3.191, 10.462], [7.688, 10.126, 10.171], [0.289, 7.352, 5.428], [3.415, 0.221, 6.288], [9.718, 6.143, 11.165], [3.779, 8.023, 12.486], [9.588, 9.929, 8.292], [7.403, 5.373, 10.328], [5.144, 4.133, 12.966], [0.741, 5.495, 16.796], [7.849, 1.303, 8.042], [10.303, 8.498, 8.342], [2.657, 5.803, 8.602], [1.522, 5.978, 9.752], [7.112, 9.356, 7.66], [8.732, 4.411, 6.454], [4.313, 8.902, 7.839], [8.168, 8.371, 5.427], [0.908, 1.641, 9.542], [3.46, 10.344, 11.309], [0.057, 8.146, 9.904], [4.19, 2.051, 7.978], [7.878, 3.098, 5.962], [4.271, 10.082, 18.735], [7.838, 2.996, 20.558], [0.748, 5.739, 20.941], [5.956, 3.6, 18.98], [0.761, 4.141, 24.572], [4.027, 3.259, 20.506], [4.263, 4.142, 24.572], [0.762, 9.39, 24.573], [9.514, 1.732, 22.563], [4.255, 0.629, 20.814], [4.84, 3.041, 15.658], [7.763, 9.389, 24.572], [8.03, 8.486, 15.756], [4.231, 4.723, 18.963], [6.233, 7.126, 20.494], [4.264, 9.39, 24.573], [2.331, 6.999, 20.457], [6.014, 9.707, 22.753], [6.011, 1.734, 22.563], [9.514, 9.707, 22.752], [1.38, 9.516, 17.085], [9.548, 0.046, 19.021], [9.539, 1.721, 20.362], [2.512, 8.24, 24.144], [4.26, 6.95, 24.51], [6.648, 6.945, 16.267], [9.514, 2.99, 24.145], [2.41, 0.649, 18.924], [4.263, 5.575, 23.042], [7.765, 4.14, 24.573], [7.765, 6.948, 24.513], [4.264, 1.7, 24.52], [7.86, 4.142, 18.82], [2.513, 4.459, 22.754], [5.697, 8.9, 19.748], [2.541, 5.795, 18.885], [9.514, 4.454, 22.75], [6.013, 2.99, 24.146], [9.514, 8.239, 24.144], [8.075, 8.132, 20.002], [0.763, 6.948, 24.517], [4.264, 0.328, 23.047], [2.507, 6.986, 22.559], [4.324, 6.103, 20.805], [0.764, 1.699, 24.519], [7.365, 9.763, 17.206], [0.944, 9.644, 19.156], [9.668, 6.909, 20.417], [2.515, 1.737, 22.565], [6.047, 0.848, 18.958], [5.896, 2.138, 20.476], [2.513, 2.992, 24.148], [0.783, 0.526, 20.931], [0.248, 7.563, 18.477], [2.485, 1.891, 20.507], [6.014, 4.457, 22.755], [6.014, 6.983, 22.561], [7.52, 9.899, 19.221], [7.778, 5.773, 20.858], [2.84, 8.649, 19.397], [7.778, 0.513, 20.926], [7.764, 0.325, 23.046], [0.763, 5.577, 23.043], [9.256, 10.101, 15.383], [9.15, 2.601, 18.48], [7.763, 1.698, 24.515], [0.765, 0.327, 23.046], [0.805, 2.885, 19.964], [7.765, 5.574, 23.044], [9.516, 6.982, 22.561], [6.013, 8.24, 24.143], [2.514, 9.711, 22.756], [6.929, 4.533, 14.661], [7.669, 8.344, 11.912], [9.262, 5.649, 18.627], [0.955, 0.132, 15.161], [2.739, 6.197, 14.175], [4.305, 0.691, 17.021], [3.219, 3.91, 14.214], [4.31, 5.722, 16.865], [0.896, 3.289, 17.619], [7.684, 3.86, 16.828], [8.552, 1.384, 11.789], [5.9, 6.224, 18.695], [2.406, 7.362, 16.592], [3.372, 3.152, 17.909], [8.961, 9.851, 12.556], [9.377, 7.148, 16.25], [0.634, 8.322, 20.732], [1.335, 7.267, 12.112], [1.58, 0.833, 13.083], [8.193, 1.564, 16.333], [10.336, 1.94, 16.099], [9.076, 3.55, 11.48]]}, "structure_after_r2SCAN": {"cell_angstrom": [10.5, 10.5, 30.0], "elements": "Si O Si O O O O O O Si O O O O Si Si O Si O Si O O O O Si O Si Si O O Si O O Si Si Si O O O Si O Si O O O Si Si Si Si O O O O O O O O O O O Si Si O O Si O O Si O O O O Hf O O O O O O O O O O O Hf Hf Hf O Hf O O O O O Hf Hf O O Hf O Hf O O O Hf O O O O Hf Hf O O Hf O O O O Hf Hf O O Hf Hf O O Hf O O Hf O O O Hf Hf O O O Hf O Hf O Hf O La Th O Th O O La O La O Th O La O O O O O O Th O O", "tags": "1110101011001010111000011000011000001001101011011110011011100010000111001111212221121112122211122121222212112221222121112112111221111221122122221111111111111111111111", "positions_angstrom": [[5.644, 6.207, 16.891], [10.237, 0.98, 10.338], [2.591, 7.287, 13.037], [9.895, 1.526, 6.355], [8.16, 1.938, 14.201], [2.95, 8.216, 5.633], [4.881, 7.643, 17.09], [3.954, 6.67, 9.058], [2.67, 1.583, 15.682], [4.129, 1.5, 16.462], [7.539, 0.433, 5.586], [5.524, 9.154, 5.558], [7.323, 7.995, 13.98], [8.316, 4.594, 7.998], [4.571, 9.103, 11.489], [4.426, 3.384, 8.881], [6.456, 1.928, 11.755], [6.983, 5.267, 8.749], [2.027, 2.039, 10.696], [0.412, 2.685, 6.898], [1.203, 8.597, 7.544], [1.874, 0.763, 8.522], [1.94, 2.366, 6.482], [6.397, 6.788, 8.33], [8.512, 4.998, 11.465], [10.326, 4.081, 6.333], [7.068, 9.426, 6.028], [8.041, 10.284, 8.628], [0.317, 2.795, 8.527], [5.378, 8.48, 10.167], [2.671, 1.048, 11.81], [9.375, 7.399, 7.578], [2.1, 6.208, 7.127], [9.219, 7.242, 5.961], [4.06, 9.236, 6.287], [2.875, 1.327, 7.332], [2.288, 8.34, 14.25], [3.12, 4.274, 8.552], [8.546, 5.795, 5.636], [10.466, 5.775, 17.1], [5.816, 9.523, 12.381], [1.636, 7.568, 6.354], [7.895, 5.555, 12.847], [5.764, 4.244, 8.527], [3.816, 1.963, 12.586], [5.128, 2.749, 11.897], [8.265, 1.59, 6.463], [5.09, 7.747, 8.744], [0.559, 6.802, 10.694], [4.541, 3.18, 10.464], [7.706, 10.098, 10.173], [0.289, 7.352, 5.428], [3.415, 0.221, 6.288], [9.714, 6.049, 11.111], [3.828, 7.792, 12.13], [9.588, 9.929, 8.292], [7.383, 5.404, 10.317], [5.255, 3.949, 13.009], [1.164, 4.904, 16.441], [7.849, 1.303, 8.042], [10.303, 8.498, 8.342], [2.657, 5.803, 8.602], [1.504, 5.941, 9.724], [7.112, 9.356, 7.66], [8.732, 4.411, 6.454], [4.313, 8.902, 7.839], [8.168, 8.371, 5.427], [0.924, 1.646, 9.533], [3.471, 10.262, 11.178], [0.026, 8.11, 9.896], [4.19, 2.051, 7.978], [7.878, 3.098, 5.962], [4.621, 9.336, 18.464], [8.193, 2.24, 20.386], [1.076, 4.966, 20.66], [6.309, 2.871, 18.818], [1.102, 3.342, 24.3], [4.398, 2.499, 20.396], [4.603, 3.342, 24.301], [1.103, 8.591, 24.301], [9.855, 0.933, 22.291], [4.605, -0.146, 20.57], [5.133, 2.426, 15.604], [8.103, 8.59, 24.3], [8.312, 7.906, 15.567], [4.548, 3.889, 18.896], [6.544, 6.343, 20.191], [4.604, 8.591, 24.301], [2.666, 6.234, 20.167], [6.354, 8.908, 22.481], [6.352, 0.935, 22.292], [9.854, 8.908, 22.48], [1.591, 8.952, 16.856], [9.851, -0.688, 18.818], [9.88, 0.976, 20.114], [2.852, 7.44, 23.872], [4.6, 6.15, 24.238], [7.012, 6.252, 16.08], [9.854, 2.191, 23.874], [2.779, -0.135, 18.706], [4.604, 4.776, 22.771], [8.105, 3.341, 24.302], [8.106, 6.149, 24.241], [4.605, 0.901, 24.248], [8.206, 3.463, 18.683], [2.853, 3.66, 22.482], [6.019, 8.129, 19.536], [2.894, 4.988, 18.639], [9.854, 3.655, 22.478], [6.354, 2.19, 23.874], [9.854, 7.44, 23.872], [8.389, 7.343, 19.788], [1.103, 6.149, 24.245], [4.605, -0.471, 22.775], [2.848, 6.186, 22.287], [4.65, 5.301, 20.595], [1.104, 0.9, 24.247], [7.623, 9.021, 17.057], [1.269, 8.923, 18.892], [10.036, 6.155, 20.093], [2.855, 0.938, 22.293], [6.4, 0.107, 18.704], [6.286, 1.351, 20.246], [2.853, 2.192, 23.876], [1.138, -0.241, 20.675], [0.528, 6.885, 18.179], [2.836, 1.124, 20.239], [6.355, 3.658, 22.483], [6.354, 6.184, 22.289], [7.853, 9.122, 19.017], [8.105, 4.956, 20.49], [3.147, 7.868, 19.075], [8.071, -0.231, 20.69], [8.105, -0.474, 22.774], [1.103, 4.778, 22.771], [9.494, 9.576, 15.302], [9.46, 1.915, 18.294], [8.104, 0.899, 24.243], [1.105, -0.472, 22.774], [1.139, 2.126, 19.762], [8.106, 4.775, 22.772], [9.857, 6.183, 22.289], [6.353, 7.441, 23.871], [2.855, 8.912, 22.484], [7.173, 4.084, 14.526], [7.608, 8.26, 11.871], [9.695, 4.883, 18.271], [1.151, -0.267, 14.939], [2.857, 5.928, 13.884], [4.588, -0.003, 16.787], [3.461, 3.717, 14.396], [4.553, 5.187, 16.228], [1.168, 2.751, 17.455], [7.943, 3.237, 16.686], [8.597, 1.256, 11.804], [6.006, 5.496, 18.387], [2.687, 6.956, 16.224], [3.651, 2.36, 17.848], [8.973, 9.68, 12.54], [9.687, 6.47, 15.909], [0.973, 7.54, 20.459], [1.299, 7.197, 12.065], [1.603, 0.642, 12.935], [8.39, 1.007, 16.118], [10.529, 1.48, 15.904], [8.99, 3.492, 11.534]]}, "run_times": ["melt and quench of 2 cells with the learned potential PET-MAD, 64 runs (166 atoms): 2,621 to 6,286 s each on 4 vCPUs (AMD EPYC, Intel Xeon).", "r²SCAN relaxation, 128 runs (166 atoms): 142 to 2,035 s each on 16 vCPUs (AMD EPYC, Intel Xeon).", "HSE06 single point, 4 runs (166 atoms): 445 to 639 s each on 16 vCPUs (AMD EPYC)."]}